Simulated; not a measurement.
{"formula": "La6RhIrIn2", "space_group": "R-3", "property": "optical response and colour of a metal", "method": {"name": "r²SCAN", "program": "dft", "known_error": "In our tests on 21 metals, its reflectance near 633 nm missed the measured one by 4 percentage points in the median, but by 19 to 28 in copper, TiN and AuAl₂, and in an earlier test by 38 in VN."}, "notes": ["The spectrum is that of independent particles, without local fields or spin–orbit coupling. The free electrons' damping isn't calculated, but taken as 0.1 eV. The transitions between bands are smeared by 0.1 eV, and their lifetimes, which would smooth peaks and dips, are left out.", "A reflectance is a flat surface's at normal incidence, and the colour is that of its mirror reflection in daylight. They and ε are means over polarisations. The film is free-standing and has that mean ε, and the sunlight is AM1.5G. The sphere is far smaller than the wavelength, and a value for a range is a mean over photon energy.", "r²SCAN misplaces the f levels of La, so the transitions from or to them are unreliable.", "The lowest plasmon is taken as the first energy at which ε₁ rises through zero with an ε₂ under 2, or under 5 if that zero is sharp. The strongest peak of energy loss can lie far higher. Over 8 eV ε₁ often grazes zero, so the plasmon can be many eV wide, and another zero could have counted. Its energy hasn't been tested against measurement."], "values": {"unscreened_plasma_energy_of_free_electrons_eV": 2.66, "polarisation_of_plasmon_and_onset": "none, as they are those of the mean ε", "lowest_plasmon_eV": 10.99, "interband_onset_eV": null, "reflectance_percent": {"450 nm": 49, "550 nm": 55, "633 nm": 57, "650 nm": 57}, "permittivity_at_633_nm": {"ε1": -2.8, "ε2": 21}, "interband_ε2": {"0.5 eV": 59, "0.75 eV": 43, "1 eV": 27, "1.25 eV": 27, "1.5 eV": 24, "2 eV": 20, "3 eV": 9.5, "5 eV": 7.4}, "plasmonic_quality_−ε1/ε2_at_633_nm": 0.14, "colour_CIELAB": {"L*": 79, "a*": 0, "b*": 6, "C*": 6}, "sunlight_absorbed_by_an_opaque_piece_percent": 44, "daylight_through_a_10_nm_film_percent": 26, "width_of_hyperbolic_range_eV": 0.0, "absorption_of_a_small_sphere_in_water_um2_per_um3": {"400 to 700 nm": 20, "700 to 1350 nm": 5.4}, "mean_interband_ε2_from_800_to_2500_nm": 34}, "structure": {"cell": {"a": 7.944, "c": 18.277}, "sites": [["La", "18f", 0.0003, 0.4191, 0.2502], ["Rh", "3a", 0, 0, 0], ["Ir", "3b", 0, 0, 0.5], ["In", "6c", 0, 0, 0.2498]], "relaxed_in": "r²SCAN", "starting_structure": "a calculated one from the Alexandria database"}, "ground_state": {"method": "r²SCAN", "program": "dft", "energy_above_hull_meV_per_atom": 65, "magnetic_order": "none"}, "notes_on_the_results": {"notes": ["The free electrons' plasma energy is 2.66 eV (2.6 across c and 2.7 along c). The mean ε₁ first rises through zero at 1.02 eV, but with an ε₂ of 27 that is too damped to count as a plasmon. The lowest zero that is sharp, or has little loss, is the plasmon at 10.99 eV.", "The mean ε₂ of the transitions between bands is already over 1 at 0.3 eV, the lowest energy that is looked at, so no onset is given. A clear window, in which it stays under 1 just above the plasmon, is looked for only where the plasmon lies under 5 eV.", "The absorption of a small sphere of it in water has no strong, clear peak between 0.5 and 5 eV, but rises to 72 μm² per μm³ by 5 eV. The sphere's plasmon needs ε₁ near −3.5 and a small ε₂.", "From 1.38 eV to 1.95 eV, ε₁ is negative for one polarisation and positive for another, and that is the widest of several such stretches. But to count as hyperbolic it has to be larger in size than ε₂ in both, and no such range is 0.05 eV wide. Within that stretch it comes nearest at 1.79 eV, where ε is −3.7 + 23i across c and 4.1 + 24i along c."]}, "run_times": {"this_property": ["r²SCAN single point with independent-particle optics (10 atoms, 6×6×6 k-mesh, 236 bands, k·p interpolation between the k-points): 3.2 min on 4 vCPUs (AMD EPYC)."]}}